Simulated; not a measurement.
{"formula": "Pd2P2O7", "space_group": "C2/m", "property": "refractive index and optical absorption", "method": {"name": "r²SCAN by independent particles, moved to HSE06's gap, without excitons, local fields, phonons or spin–orbit coupling", "program": "dft", "known_error": "In our tests on 54 crystals with direct gaps over 1.2 eV, it missed the refractive index measured below the gap by 3% on average, while Abbe numbers were about a quarter too high, and absorption near the edge was often only half the measured."}, "notes": ["If this gap lies between the filled and the empty d levels of Pd, excitations within that shell can absorb light far below it.", "The onsets share the error of HSE06's gap. We have no test on such crystals, and in our tests on nine compounds of Pd, Pt or Ir without moments, none an oxide, fluoride or chloride, HSE06 missed the measured gap by 0.3 eV on average, either way.", "Coordinates of k are in the reciprocal axes of the conventional cell."], "caution": "Some of these results are doubtful; see the notes after them.", "structure": {"cell": {"a": 7.978, "b": 8.468, "c": 4.498, "beta": 113.31}, "sites": [["Pd", "4g", 0, 0.3137, 0], ["P", "4i", 0.1746, 0, 0.4175], ["O", "2c", 0, 0, 0.5], ["O", "4i", 0.342, 0, 0.7476], ["O", "8j", 0.1802, 0.1491, 0.2387]], "relaxed_in": "r²SCAN", "starting_structure": "a calculated one from the Alexandria database"}, "values": {"refractive_index_at_long_wavelengths": 1.93, "electronic_permittivity": 3.73, "refractive_index_at_589_nm": 2.01, "refractive_index_at_589_nm_by_polarisation": {"at 31° from a": 1.72, "at 54° from c": 2.14, "along b": 2.14}, "birefringence_at_long_wavelengths": 0.35, "birefringence_at_589_nm": 0.422, "abbe_number": 13, "onset_of_direct_absorption_at_1_per_μm_eV": 3.06, "onset_above_band_gap_eV": 0.29, "onset_of_direct_absorption_at_10_per_μm_eV": 3.44, "direct_absorption_at_589_nm_per_μm": 0, "efficiency_of_an_ideal_solar_cell_0.5_μm_thick_by_direct_absorption_percent": 4.2}, "ground_state": {"method": "r²SCAN", "program": "dft", "energy_above_hull_meV_per_atom": 46, "magnetic_order": "none"}, "notes_on_the_results": {"notes": ["Every transition is moved up by 1.72 eV, which makes the least direct gap 2.77 eV, as in HSE06. That is also its band gap.", "The transition across r²SCAN's least direct gap, at a point near k = (0.86, 0, −0.41), is forbidden or nearly so: its Kane energy 2|p|²/m is under 0.01 eV. The first transition at that point whose mean Kane energy is 1 eV or more lies 2.20 eV higher.", "Some polarisation reaches 1 per μm at 3.04 eV, and at 3.14 eV all of them do, a spread of 0.10 eV. The first polarisation lies at 43° from a and the last at 19° from c, 89° apart.", "Up to 10 eV, the mean ε₂, smoothed by 0.1 eV, has peaks of 3.3 at 3.9 eV, 1.4 at 5.1 eV, 2.3 at 6.3 eV and 2.6 at 8.6 eV.", "Sunlight (AM1.5G) offers 3.4 mA/cm² above the band gap of 2.77 eV, of which a film 500 nm thick on a mirror, with no reflection at its front, absorbs 1.9. With only the radiative loss of a perfect absorber with that gap, a film's efficiency would be 4.2%. That is as uncertain as the absorption near the edge.", "The shift exceeds the gap that it corrects, so the strength of the absorption near the edge is uncertain.", "The remaining notes are on the crystal's structure and ground state.", "The crystal lies 46 meV per atom above another structure of this formula, one from the Materials Project in space group C2/c.", "In our tests on compounds of Rh, Ir, Pd, Pt or Au with oxygen or a halogen, so narrow a gap in r²SCAN was typically 45 to 65% narrower than HSE06's, which may itself be too wide."]}, "run_times": {"this_property": ["HSE06 single point with band energies (11 atoms, 147 k-points, bands at 8 k-points): 26 s on 16 vCPUs (AMD EPYC).", "r²SCAN single point with independent-particle optics (11 atoms, 120 k-points, 60-point k-mesh for the optics, 86 bands, k·p interpolation between the k-points): 34 s on 4 vCPUs (AMD EPYC).", "r²SCAN single point with independent-particle optics (11 atoms, 120 k-points, 1 k-point for the optics, 25 empty bands): 12 s on 4 vCPUs (AMD EPYC).", "Together these used 10 vCPU-minutes."]}}